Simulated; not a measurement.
{"formula": "Ta3Te4", "space_group": "C2/m", "property": "relaxed structure and formation energy", "method": {"name": "r²SCAN", "program": "dft", "known_error": "On compounds other than oxides and halides in our tests, it missed measured formation enthalpies by 0.06 eV per atom and volumes by 1.6% on average. Its competing phases and elements may have used any of our builds. Put on one zero, their energies agreed within 0.13 meV per atom in nine of ten, but about one magnetic run in fifty ended in another state."}, "notes": ["The values with spin–orbit coupling rest on a further run, with no atom moved and the spins started along c. All the others leave it out.", "The hull is built from a list of measured and predicted phases of these elements, in the same method. Most of those were relaxed by a learned potential and then loosely by DFT, which in a few left the potential's cell as it was.", "In our tests the cohesive energies of 22 transition metals missed by 0.4 eV per atom on average, and a compound carries its elements' errors in proportion.", "The states at the Fermi level are averaged over about 0.1 eV.", "A label such as Ta1 counts that element's sites, in the structure's order.", "The formation energy is relative to bcc Ta and trigonal Te.", "The magnetic orders were compared without spin–orbit coupling, which is strong on Ta, and can change which is lowest."], "caution": "Some of these results are doubtful; see the notes after them.", "values": {"formation_energy_eV_per_atom": -0.267, "energy_above_hull_meV_per_atom": 140, "cohesive_energy_eV_per_atom": 4.97, "band_gap_eV": 0.0, "states_at_fermi_level_per_eV_per_atom": 0.47, "unenhanced_sommerfeld_coefficient_mJ_per_K2_per_mol_of_atoms": 1.1, "density_g_per_cm3": 10.35, "volume_Å3_per_atom": 24.15, "magnetic_order": "antiferromagnetic", "kind_of_order_is_decided_in_this_method": true, "net_moment_μB_per_formula_unit": 0.0, "formation_energy_with_spin_orbit_eV_per_atom": -0.259, "band_gap_with_spin_orbit_eV": 0.0, "states_at_fermi_level_with_spin_orbit_per_eV_per_atom": 0.47, "dimensions_of_bonding": 3, "is_polar": false, "nearest_neighbours_Å": {"Ta–Te": 2.75}, "neighbours": {"Ta1": "6 Te (2 at 2.77 and 4 at 2.84 Å) and 4 Ta (2 at 3.57 and 2 at 3.62 Å) [TaTe₆ octahedron, angles 79 to 101°]", "Ta2": "6 Te at 2.75 to 3.13 Å and 5 Ta (2 at 2.91, 1 at 3.57 and 2 at 3.62 Å) [TaTe₆ octahedron, uneven bonds, angles 74 to 116°]", "Te1": "4 Ta (1 at 2.75, 2 at 2.76 and 1 at 2.77 Å)", "Te2": "5 Ta (2 at 2.84, 2 at 2.97 and 1 at 3.13 Å)"}, "lowest_mixture_of_other_formulas": [{"formula": "Ta2Te3", "space_group": "C2/m", "share_of_atoms": 0.869, "formation_energy_eV_per_atom": -0.421, "structure_is_from": "the Materials Project"}, {"formula": "Ta21Te13", "space_group": "P6mm", "share_of_atoms": 0.131, "formation_energy_eV_per_atom": -0.313, "structure_is_from": "the Materials Project"}], "energy_above_that_mixture_meV_per_atom": 140}, "structure": {"cell": {"a": 15.066, "b": 3.621, "c": 6.814, "beta": 114.56}, "sites": [["Ta", "2a", 0, 0, 0], ["Ta", "4i", 0.2551, 0, 0.3374], ["Te", "4i", 0.0987, 0, 0.4463], ["Te", "4i", 0.3598, 0, 0.026]], "relaxed_in": "r²SCAN", "before_relaxation": {"source": "a guess, made by putting other elements into a known structure and scaling its cell", "space_group": "C2/m", "cell": {"a": 14.546, "b": 3.833, "c": 6.899, "beta": 117}, "sites": [["Ta", "2a", 0, 0, 0], ["Ta", "4i", 0.253, 0, 0.3], ["Te", "4i", 0.107, 0, 0.445], ["Te", "4i", 0.363, 0, 0.031]]}}, "notes_on_the_results": {"notes": ["DFT reaches this structure both by itself and after a learned potential has taken the relaxation's first steps. No distortion of lower symmetry was looked for, except any that an order of spins or orbitals brings, so the crystal may be unstable against one.", "Through its 6 Te, Ta1 shares faces with 2 Ta, edges with 2 Ta, and corners with 12 Ta (Ta–Te–Ta 122 to 130°). Through its 6 Te, Ta2 shares a face with 1 Ta, edges with 6 Ta, and corners with 6 Ta (Ta–Te–Ta 122 to 130°).", "Another structure of this formula, one built by analogy with a form of Nb₃Te₄, in space group P6_3/m, lies 78 meV per atom below the crystal. That structure has a formation energy of −0.345 eV per atom and 26.1 Å³ per atom, and is listed with 14 atoms in its primitive cell. On its own mesh of k-points, that structure's gap is zero in r²SCAN.", "The relaxed crystal is itself among the listed phases, one built by analogy.", "Only some starts reach its moments, and DFT often gives such a metal moments that the real one lacks, so this one's may not be real."]}, "run_times": {"relaxation_and_ground_state": ["The learned potential PET-MAD, first guess at the structure, which DFT may not use (7 atoms): 13 s on 4 vCPUs (AMD EPYC).", "r²SCAN single point, 12 runs (7 atoms): from 9 s (200 k-points, light settings) to 20 s (200 k-points, spin-polarised, light settings) on 4 vCPUs (AMD EPYC), summing to 2.6 min.", "r²SCAN single point, 10 runs: from 8 s (14 atoms, 120 k-points, light settings) to 92 s (28 atoms, 180 k-points, spin-polarised) on 16 vCPUs (AMD EPYC), summing to 4.7 min.", "r²SCAN relaxation, 10 runs (spin-polarised): from 10 s (7 atoms, 80 k-points, 5 steps) to 84 s (28 atoms, 72 k-points, 6 steps) on 16 vCPUs (AMD EPYC), summing to 4.5 min.", "r²SCAN single point with band energies (14 atoms, 360 k-points, bands at 384 k-points, spin-polarised): 1.9 min on 16 vCPUs (AMD EPYC).", "r²SCAN single point with density of states (14 atoms, 64 k-points, 512-point k-mesh for the density of states, spin-polarised): 28 s on 16 vCPUs (AMD EPYC).", "r²SCAN+SOC single point with density of states (14 atoms, 64 k-points, 512-point k-mesh for the density of states): 15 min on 16 vCPUs (AMD EPYC).", "Together these used 7.3 vCPU-hours."]}}